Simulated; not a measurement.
{"formula": "Rh5Pt12Ag", "space_group": "C2/m", "property": "magnetic ground state among collinear orders", "method": {"name": "r²SCAN", "program": "dft", "known_error": "On metals with no moment on V to Ni or in an f shell in our tests, it told rightly whether a magnet has a net moment or is an antiferromagnet in 4 of 7, gave moments to 7 of 18 that have no magnetic order, and made weak magnets' moments several times too large. Its competing phases and elements may have used any of our builds. Put on one zero, their energies agreed within 0.13 meV per atom in nine of ten, but about one magnetic run in fifty ended in another state."}, "notes": ["The moments are spins alone, and a site's is that within a sphere whose radius is about 0.4 of its atom's shortest bond.", "A label such as Rh1 counts that element's sites, in the structure's order.", "The values with spin–orbit coupling rest on a further run, with no atom moved and the spins started along c. All the others leave it out.", "The polarisation is averaged over about 0.1 eV.", "The magnetic orders were compared without spin–orbit coupling, which is strong on Rh, and can change which is lowest.", "r²SCAN can give a metal moments that are too large, or that the real one lacks, and can choose the wrong order."], "caution": "Some of these results are doubtful; see the notes after them.", "structure": {"cell": {"a": 14.352, "b": 8.311, "c": 4.806, "beta": 109.19}, "sites": [["Rh", "2a", 0, 0, 0], ["Rh", "4i", 0.1668, 0, 0.8339], ["Rh", "4i", 0.3309, 0, 0.6733], ["Pt", "4g", 0, 0.3324, 0], ["Pt", "4h", 0, 0.1619, 0.5], ["Pt", "8j", 0.166, 0.1655, 0.334], ["Pt", "8j", 0.168, 0.334, 0.8347], ["Ag", "2d", 0, 0.5, 0.5]], "relaxed_in": "r²SCAN", "starting_structure": "a calculated one from the Alexandria database"}, "values": {"magnetic_order": "ferromagnetic", "kind_of_order_is_decided_in_this_method": true, "net_moment_μB_per_formula_unit": 9.41, "magnetisation_T": 0.41, "site_moments_μB": {"Rh1": 0.95, "Rh2": 1.05, "Rh3": 1.05, "Pt1": 0.3, "Pt2": 0.41, "Pt3": 0.4, "Pt4": 0.37, "Ag": 0.04}, "spin_polarisation_at_fermi_level_percent": 4, "with_spin_orbit": {"sizes_of_spin_moments_μB": {"Rh": 0.81, "Pt": 0.27}, "net_spin_moment_μB_per_formula_unit": 7.1}, "without_it_on_the_same_k_points": {"sizes_of_spin_moments_μB": {"Rh": 0.98, "Pt": {"from": 0.28, "to": 0.4}}, "net_spin_moment_μB_per_formula_unit": 8.81}, "list_of_orders": [{"order": "parallel spins", "energy_meV_per_magnetic_atom": 0}, {"order": "no moments", "energy_meV_per_magnetic_atom": 30}]}, "ground_state": {"method": "r²SCAN", "program": "dft", "energy_above_hull_meV_per_atom": 31}, "notes_on_the_results": {"notes": ["By their coarse meshes of k-points, the list's energies can be several meV off.", "This is the lowest state found from 14 collinear starts. The list's distances and energies, per Rh, are from rougher runs with fewer k-points, on the structure relaxed from parallel spins. With the two compared states relaxed and with the full k-points, the best other state lies 24 meV per Rh higher."]}}